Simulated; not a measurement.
{"material": "amorphous Hf₀.₉Nd₀.₁O₁.₉₅ on 4H-SiC", "family": "amorphous insulators on GaN and silicon carbide", "design": {"channel": "4H-SiC", "host": "Hf", "guest": "Nd", "share": 0.1, "nitrogen": 0}, "what": "one periodic stack of amorphous Hf₀.₉Nd₀.₁O₁.₉₅ and 4H-SiC(0001), with two interfaces", "formula": "Hf32Nd4C120H24O82Si120", "method": "Quenched from the melt with the learned potential PET-MAD, and partly relaxed in r²SCAN (our DFT code) with the channel's inner planes held. The barriers use this stack's line-up, HSE06 edges for the channel, and dielectric-dependent PBE0 edges for the vibrating glass. The channel is two mirrored halves, whose backs are capped with hydrogen and face each other across a gap.", "check_against_measurements": {"summary": "Barriers for holes were compared with 18 photoemission values from three groups, mostly of simple oxides on GaN. A change of insulator within one group's values was 0.63 eV off, against 1.03 eV for predicting no change, but among the metal oxides alone it was hardly better than predicting no change. Barriers for electrons failed the same check (1.6 eV off, no better than no change), and oxynitrides, the interface's own dipole and the other properties are unchecked.", "properties": {"barrier for holes": {"bar": "missed, with an error in a change of 0.63 eV, where 0.5 was allowed and predicting no change gives 1.03", "least_change_taken_as_resolved": "0.65 eV"}}, "failed": {"barrier for electrons": "an error in a change of 1.63 eV, against a bar of 0.50 and 1.60 for predicting no change"}}, "known_limit": "Against 12 measured cases on GaN and SiC, ten of this method's conduction edges were within about 0.8 eV, as often high as low. MgO's was about 3 eV too low, and that of an oxide of Al and Ti 1.5 eV too high. So a change in the barrier for electrons between insulators was no better than predicting none. Where our DFT code holds a lanthanide's 4f shell in the core, it uses pslibrary's PAW files with an added f projector. That projector was set by agreement with VASP, so a repeat in VASP isn't wholly independent.", "caveats": ["The learned potential treated Nd as La. DFT has Nd with its 4f shell in the core, so the edges leave out any 4f levels.", "By our own rule, a cell is partly crystallised if its cations' strongest Bragg peak is over half a perfect crystal's. Glassy ones have 0.15 to 0.4 of it, and some lie between.", "The hybrid's gaps of these glasses can miss those of real films by about 2 eV either way. Silica's is 9.9 eV against a measured 8.9 (Afanas'ev and Stesmans, 2000), and MgO's barriers on GaN are 2.3 eV for holes and 0.1 for electrons, against a measured 1.2 and 2.8 (Supardan and colleagues, 2019)."], "against_photoemission": "This very pair wasn't compared. In the check's HfO₂ on 4H-SiC, the insulator's conduction edge over the channel's valence edge is 0.23 eV above one group's measured value, and the barrier for holes is 0.57 eV above one group's measured value. This design may miss by another amount.", "quench_ps": 13.8, "partly_crystallised": false, "strongest_bragg_peak_of_the_cations": 0.44, "barriers_ev": {"electrons": 0.835, "holes": 2.151}, "r2scan_gap_at_one_k_point_ev": 2.975, "largest_force_left_ev_angstrom": 0.141, "structure_from_learned_potential": {"lattice_angstrom": [[9.228, 5.328, 0.0], [-9.228, 5.328, 0.0], [0.0, 0.0, 46.397]], "sites_fractional": [["Si", 0.9993, 0.5051, 0.5914], ["Si", 0.1644, 0.8333, 0.5897], ["Si", 0.0015, 0.0065, 0.5907], ["Si", 0.165, 0.3388, 0.5898], ["Si", 0.3321, 0.6688, 0.5906], ["Si", 0.3318, 0.1669, 0.5889], ["Si", 0.4949, 0.5015, 0.5901], ["Si", 0.6696, 0.8359, 0.5919], ["Si", 0.5005, 0.0024, 0.591], ["Si", 0.6677, 0.3373, 0.591], ["Si", 0.8331, 0.6687, 0.5913], ["Si", 0.8367, 0.1708, 0.5917], ["C", 0.1663, 0.6688, 0.5769], ["C", 0.3325, 0.0003, 0.5768], ["C", 0.1672, 0.1713, 0.5771], ["C", 0.3319, 0.5029, 0.5764], ["C", 0.5015, 0.8358, 0.5783], ["C", 0.4993, 0.3355, 0.5772], ["C", 0.6647, 0.6667, 0.5778], ["C", 0.8338, 0.0033, 0.5772], ["C", 0.6677, 0.1694, 0.5784], ["C", 0.8326, 0.5026, 0.5774], ["C", 0.9994, 0.8369, 0.5773], ["C", 0.999, 0.3381, 0.5771], ["Si", 0.1664, 0.6667, 0.5363], ["Si", 0.3331, 0.9997, 0.5361], ["Si", 0.1664, 0.1673, 0.5362], ["Si", 0.3331, 0.5006, 0.536], ["Si", 0.5005, 0.8338, 0.5369], ["Si", 0.5002, 0.334, 0.5363], ["Si", 0.6663, 0.6667, 0.5368], ["Si", 0.8332, 0.0004, 0.5367], ["Si", 0.6672, 0.1672, 0.5369], ["Si", 0.8332, 0.5004, 0.5366], ["Si", 0.9996, 0.8339, 0.5365], ["Si", 0.9995, 0.3342, 0.5365], ["C", 0.1667, 0.5, 0.5229], ["C", 0.3333, 0.8333, 0.5229], ["C", 0.1667, 1.0, 0.5229], ["C", 0.3333, 0.3333, 0.5229], ["C", 0.5, 0.6667, 0.5229], ["C", 0.5, 0.1667, 0.5229], ["C", 0.6667, 0.5, 0.5229], ["C", 0.8333, 0.8333, 0.5229], ["C", 0.6667, 1.0, 0.5229], ["C", 0.8333, 0.3333, 0.5229], ["C", 0.0, 0.6667, 0.5229], ["C", 0.0, 0.1667, 0.5229], ["Si", 0.1667, 0.5, 0.4821], ["Si", 0.3333, 0.8333, 0.4821], ["Si", 0.1667, 1.0, 0.4821], ["Si", 0.3333, 0.3333, 0.4821], ["Si", 0.5, 0.6667, 0.4821], ["Si", 0.5, 0.1667, 0.4821], ["Si", 0.6667, 0.5, 0.4821], ["Si", 0.8333, 0.8333, 0.4821], ["Si", 0.6667, 1.0, 0.4821], ["Si", 0.8333, 0.3333, 0.4821], ["Si", 0.0, 0.6667, 0.4821], ["Si", 0.0, 0.1667, 0.4821], ["C", 0.1667, 0.6667, 0.4685], ["C", 0.3333, 0.0, 0.4685], ["C", 0.1667, 0.1667, 0.4685], ["C", 0.3333, 0.5, 0.4685], ["C", 0.5, 0.8333, 0.4685], ["C", 0.5, 0.3333, 0.4685], ["C", 0.6667, 0.6667, 0.4685], ["C", 0.8333, 0.0, 0.4685], ["C", 0.6667, 0.1667, 0.4685], ["C", 0.8333, 0.5, 0.4685], ["C", 0.0, 0.8333, 0.4685], ["C", 0.0, 0.3333, 0.4685], ["Si", 0.1667, 0.6667, 0.4278], ["Si", 0.3333, 0.0, 0.4278], ["Si", 0.1667, 0.1667, 0.4278], ["Si", 0.3333, 0.5, 0.4278], ["Si", 0.5, 0.8333, 0.4278], ["Si", 0.5, 0.3333, 0.4278], ["Si", 0.6667, 0.6667, 0.4278], ["Si", 0.8333, 0.0, 0.4278], ["Si", 0.6667, 0.1667, 0.4278], ["Si", 0.8333, 0.5, 0.4278], ["Si", 0.0, 0.8333, 0.4278], ["Si", 0.0, 0.3333, 0.4278], ["C", 1.0, 0.5, 0.4144], ["C", 0.1667, 0.8333, 0.4144], ["C", 0.0, 0.0, 0.4144], ["C", 0.1667, 0.3333, 0.4144], ["C", 0.3333, 0.6667, 0.4144], ["C", 0.3333, 0.1667, 0.4144], ["C", 0.5, 0.5, 0.4144], ["C", 0.6667, 0.8333, 0.4144], ["C", 0.5, 1.0, 0.4144], ["C", 0.6667, 0.3333, 0.4144], ["C", 0.8333, 0.6667, 0.4144], ["C", 0.8333, 0.1667, 0.4144], ["Si", 1.0, 0.5, 0.3736], ["Si", 0.1667, 0.8333, 0.3736], ["Si", 0.0, 0.0, 0.3736], ["Si", 0.1667, 0.3333, 0.3736], ["Si", 0.3333, 0.6667, 0.3736], ["Si", 0.3333, 0.1667, 0.3736], ["Si", 0.5, 0.5, 0.3736], ["Si", 0.6667, 0.8333, 0.3736], ["Si", 0.5, 1.0, 0.3736], ["Si", 0.6667, 0.3333, 0.3736], ["Si", 0.8333, 0.6667, 0.3736], ["Si", 0.8333, 0.1667, 0.3736], ["C", 0.1667, 0.6667, 0.36], ["C", 0.3333, 0.0, 0.36], ["C", 0.1667, 0.1667, 0.36], ["C", 0.3333, 0.5, 0.36], ["C", 0.5, 0.8333, 0.36], ["C", 0.5, 0.3333, 0.36], ["C", 0.6667, 0.6667, 0.36], ["C", 0.8333, 0.0, 0.36], ["C", 0.6667, 0.1667, 0.36], ["C", 0.8333, 0.5, 0.36], ["C", 0.0, 0.8333, 0.36], ["C", 0.0, 0.3333, 0.36], ["H", 0.1667, 0.6667, 0.3369], ["H", 0.3333, 0.0, 0.3369], ["H", 0.1667, 0.1667, 0.3369], ["H", 0.3333, 0.5, 0.3369], ["H", 0.5, 0.8333, 0.3369], ["H", 0.5, 0.3333, 0.3369], ["H", 0.6667, 0.6667, 0.3369], ["H", 0.8333, 0.0, 0.3369], ["H", 0.6667, 0.1667, 0.3369], ["H", 0.8333, 0.5, 0.3369], ["H", 0.0, 0.8333, 0.3369], ["H", 0.0, 0.3333, 0.3369], ["Si", 0.9984, 0.5001, 1.0], ["Si", 0.1706, 0.8363, 0.9989], ["Si", 0.9995, 0.999, 0.0002], ["Si", 0.1636, 0.3318, 0.9992], ["Si", 0.3336, 0.6675, 0.9996], ["Si", 0.3319, 0.1646, 0.0], ["Si", 0.4986, 0.4988, 0.9996], ["Si", 0.6643, 0.8304, 0.9999], ["Si", 0.4992, 0.9987, 0.0], ["Si", 0.6617, 0.3324, 0.0008], ["Si", 0.8305, 0.6643, 0.0002], ["Si", 0.83, 0.1684, 0.0004], ["C", 0.1662, 0.6669, 0.0126], ["C", 0.3335, 0.9995, 0.0138], ["C", 0.1651, 0.1669, 0.0133], ["C", 0.3308, 0.499, 0.0126], ["C", 0.4986, 0.8318, 0.0136], ["C", 0.4971, 0.3332, 0.0137], ["C", 0.6647, 0.6649, 0.0138], ["C", 0.8317, 0.0003, 0.0127], ["C", 0.6643, 0.1661, 0.0136], ["C", 0.832, 0.4982, 0.0136], ["C", 0.001, 0.8327, 0.0128], ["C", 0.9989, 0.3336, 0.0134], ["Si", 0.1667, 0.667, 0.0539], ["Si", 0.3332, 0.9997, 0.0542], ["Si", 0.1664, 0.1669, 0.0541], ["Si", 0.3329, 0.4998, 0.0539], ["Si", 0.4996, 0.8328, 0.0542], ["Si", 0.4995, 0.3335, 0.0543], ["Si", 0.6661, 0.6661, 0.0543], ["Si", 0.833, 0.0001, 0.054], ["Si", 0.6661, 0.1665, 0.0544], ["Si", 0.8332, 0.4997, 0.0543], ["Si", 0.0006, 0.8335, 0.0539], ["Si", 1.0, 0.3334, 0.0543], ["C", 0.1667, 0.5, 0.0677], ["C", 0.3333, 0.8333, 0.0677], ["C", 0.1667, 1.0, 0.0677], ["C", 0.3333, 0.3333, 0.0677], ["C", 0.5, 0.6667, 0.0677], ["C", 0.5, 0.1667, 0.0677], ["C", 0.6667, 0.5, 0.0677], ["C", 0.8333, 0.8333, 0.0677], ["C", 0.6667, 1.0, 0.0677], ["C", 0.8333, 0.3333, 0.0677], ["C", 0.0, 0.6667, 0.0677], ["C", 0.0, 0.1667, 0.0677], ["Si", 0.1667, 0.5, 0.1085], ["Si", 0.3333, 0.8333, 0.1085], ["Si", 0.1667, 1.0, 0.1085], ["Si", 0.3333, 0.3333, 0.1085], ["Si", 0.5, 0.6667, 0.1085], ["Si", 0.5, 0.1667, 0.1085], ["Si", 0.6667, 0.5, 0.1085], ["Si", 0.8333, 0.8333, 0.1085], ["Si", 0.6667, 1.0, 0.1085], ["Si", 0.8333, 0.3333, 0.1085], ["Si", 0.0, 0.6667, 0.1085], ["Si", 0.0, 0.1667, 0.1085], ["C", 0.1667, 0.6667, 0.1221], ["C", 0.3333, 0.0, 0.1221], ["C", 0.1667, 0.1667, 0.1221], ["C", 0.3333, 0.5, 0.1221], ["C", 0.5, 0.8333, 0.1221], ["C", 0.5, 0.3333, 0.1221], ["C", 0.6667, 0.6667, 0.1221], ["C", 0.8333, 0.0, 0.1221], ["C", 0.6667, 0.1667, 0.1221], ["C", 0.8333, 0.5, 0.1221], ["C", 0.0, 0.8333, 0.1221], ["C", 0.0, 0.3333, 0.1221], ["Si", 0.1667, 0.6667, 0.1628], ["Si", 0.3333, 0.0, 0.1628], ["Si", 0.1667, 0.1667, 0.1628], ["Si", 0.3333, 0.5, 0.1628], ["Si", 0.5, 0.8333, 0.1628], ["Si", 0.5, 0.3333, 0.1628], ["Si", 0.6667, 0.6667, 0.1628], ["Si", 0.8333, 0.0, 0.1628], ["Si", 0.6667, 0.1667, 0.1628], ["Si", 0.8333, 0.5, 0.1628], ["Si", 0.0, 0.8333, 0.1628], ["Si", 0.0, 0.3333, 0.1628], ["C", 1.0, 0.5, 0.1763], ["C", 0.1667, 0.8333, 0.1763], ["C", 0.0, 0.0, 0.1763], ["C", 0.1667, 0.3333, 0.1763], ["C", 0.3333, 0.6667, 0.1763], ["C", 0.3333, 0.1667, 0.1763], ["C", 0.5, 0.5, 0.1763], ["C", 0.6667, 0.8333, 0.1763], ["C", 0.5, 1.0, 0.1763], ["C", 0.6667, 0.3333, 0.1763], ["C", 0.8333, 0.6667, 0.1763], ["C", 0.8333, 0.1667, 0.1763], ["Si", 1.0, 0.5, 0.2171], ["Si", 0.1667, 0.8333, 0.2171], ["Si", 0.0, 0.0, 0.2171], ["Si", 0.1667, 0.3333, 0.2171], ["Si", 0.3333, 0.6667, 0.2171], ["Si", 0.3333, 0.1667, 0.2171], ["Si", 0.5, 0.5, 0.2171], ["Si", 0.6667, 0.8333, 0.2171], ["Si", 0.5, 1.0, 0.2171], ["Si", 0.6667, 0.3333, 0.2171], ["Si", 0.8333, 0.6667, 0.2171], ["Si", 0.8333, 0.1667, 0.2171], ["C", 0.1667, 0.6667, 0.2307], ["C", 0.3333, 0.0, 0.2307], ["C", 0.1667, 0.1667, 0.2307], ["C", 0.3333, 0.5, 0.2307], ["C", 0.5, 0.8333, 0.2307], ["C", 0.5, 0.3333, 0.2307], ["C", 0.6667, 0.6667, 0.2307], ["C", 0.8333, 0.0, 0.2307], ["C", 0.6667, 0.1667, 0.2307], ["C", 0.8333, 0.5, 0.2307], ["C", 0.0, 0.8333, 0.2307], ["C", 0.0, 0.3333, 0.2307], ["H", 0.1667, 0.6667, 0.2537], ["H", 0.3333, 0.0, 0.2537], ["H", 0.1667, 0.1667, 0.2537], ["H", 0.3333, 0.5, 0.2537], ["H", 0.5, 0.8333, 0.2537], ["H", 0.5, 0.3333, 0.2537], ["H", 0.6667, 0.6667, 0.2537], ["H", 0.8333, 0.0, 0.2537], ["H", 0.6667, 0.1667, 0.2537], ["H", 0.8333, 0.5, 0.2537], ["H", 0.0, 0.8333, 0.2537], ["H", 0.0, 0.3333, 0.2537], ["Hf", 0.1309, 0.4741, 0.8249], ["O", 0.751, 0.8557, 0.8584], ["O", 0.3578, 0.9386, 0.7352], ["O", 0.1624, 0.347, 0.6252], ["O", 0.4914, 0.3152, 0.8837], ["O", 0.2238, 0.1303, 0.7403], ["Hf", 0.332, 0.9828, 0.6505], ["Hf", 0.9342, 0.006, 0.879], ["Hf", 0.9027, 0.7278, 0.712], ["O", 0.7414, 0.736, 0.6871], ["O", 0.9168, 0.2578, 0.6904], ["O", 0.3931, 0.0589, 0.8418], ["O", 0.489, 0.0033, 0.6265], ["O", 0.4133, 0.4416, 0.7366], ["O", 0.1361, 0.51, 0.6749], ["O", 0.9996, 0.0015, 0.9645], ["Hf", 0.8197, 0.0613, 0.7148], ["O", 0.3337, 0.6689, 0.9631], ["O", 0.6898, 0.8354, 0.6267], ["O", 0.4921, 0.4997, 0.9641], ["O", 0.1674, 0.8334, 0.6258], ["O", 0.0001, 0.5244, 0.6262], ["O", 0.3248, 0.656, 0.6256], ["O", 0.8276, 0.6588, 0.9655], ["O", 0.9872, 0.3405, 0.9169], ["O", 0.5845, 0.99, 0.8583], ["O", 0.3912, 0.2814, 0.7849], ["O", 0.894, 0.835, 0.7998], ["Hf", 0.8051, 0.3446, 0.9387], ["O", 0.9099, 0.0244, 0.6771], ["O", 0.706, 0.2025, 0.9068], ["Hf", 0.4976, 0.3344, 0.6482], ["O", 0.5129, 0.2608, 0.7359], ["Nd", 0.3976, 0.3359, 0.8353], ["O", 0.3629, 0.8022, 0.7856], ["Hf", 0.0326, 0.4399, 0.7185], ["Hf", 0.9687, 0.1359, 0.9391], ["O", 0.2352, 0.3032, 0.675], ["Hf", 0.7276, 0.7209, 0.8248], ["O", 0.0995, 0.6424, 0.8083], ["Hf", 0.3598, 0.8694, 0.9343], ["O", 0.8276, 0.2028, 0.7445], ["O", 0.5483, 0.5828, 0.8546], ["Hf", 0.0257, 0.9565, 0.769], ["O", 0.8574, 0.1813, 0.6265], ["Hf", 0.5304, 0.136, 0.8771], ["O", 0.5189, 0.7368, 0.7407], ["O", 0.4951, 0.9879, 0.9651], ["O", 0.8331, 0.1843, 0.9644], ["Hf", 0.2194, 0.3082, 0.7655], ["O", 0.7141, 0.4084, 0.7882], ["O", 0.0297, 0.782, 0.7461], ["Hf", 0.3941, 0.0892, 0.7635], ["Hf", 0.3462, 0.2631, 0.7082], ["Hf", 0.3063, 0.5133, 0.6554], ["O", 0.3364, 0.1608, 0.6249], ["Hf", 0.8192, 0.3068, 0.7792], ["O", 0.8303, 0.9726, 0.915], ["Hf", 0.0679, 0.6545, 0.6604], ["O", 0.8943, 0.9317, 0.734], ["O", 0.7072, 0.3237, 0.8585], ["O", 0.1765, 0.6892, 0.9163], ["O", 0.38, 0.0197, 0.9074], ["O", 0.1276, 0.3305, 0.731], ["Hf", 0.471, 0.9457, 0.8196], ["Hf", 0.1707, 0.5151, 0.9339], ["Hf", 0.5401, 0.6668, 0.9359], ["O", 0.6164, 0.9576, 0.7043], ["O", 0.9428, 0.3225, 0.8114], ["Hf", 0.5625, 0.6189, 0.7105], ["O", 0.9968, 0.4942, 0.9637], ["O", 0.1083, 0.1552, 0.9082], ["O", 0.329, 0.1607, 0.9656], ["O", 0.013, 0.8142, 0.674], ["O", 0.5213, 0.4413, 0.6851], ["Hf", 0.8804, 0.3179, 0.8754], ["O", 0.2248, 0.373, 0.8421], ["O", 0.2803, 0.8149, 0.6766], ["O", 0.4022, 0.1567, 0.6773], ["O", 0.4882, 0.7977, 0.9092], ["O", 0.8356, 0.5, 0.9084], ["O", 0.6581, 0.3446, 0.6265], ["O", 0.0052, 0.0193, 0.6262], ["O", 0.975, 0.4878, 0.7578], ["Nd", 0.3466, 0.2848, 0.927], ["O", 0.1853, 0.8409, 0.9631], ["Hf", 0.1529, 0.7174, 0.7678], ["O", 0.6587, 0.3307, 0.9655], ["Hf", 0.6916, 0.5088, 0.8799], ["O", 0.1511, 0.328, 0.963], ["O", 0.9221, 0.1721, 0.8628], ["Hf", 0.0038, 0.2117, 0.6563], ["O", 0.6544, 0.8173, 0.965], ["O", 0.5818, 0.8145, 0.8141], ["O", 0.2678, 0.4977, 0.7879], ["O", 0.6661, 0.6332, 0.9099], ["O", 0.2076, 0.9413, 0.7844], ["Hf", 0.4594, 0.6821, 0.7813], ["Hf", 0.5273, 0.7754, 0.8667], ["O", 0.4699, 0.4852, 0.6265], ["Nd", 0.1028, 0.7506, 0.8531], ["O", 0.0239, 0.8762, 0.882], ["Hf", 0.5862, 0.4367, 0.7636], ["O", 0.3447, 0.7427, 0.8465], ["O", 0.9444, 0.5693, 0.6972], ["O", 0.8428, 0.6812, 0.6263], ["O", 0.8242, 0.6304, 0.8482], ["O", 0.0666, 0.1451, 0.7855], ["O", 0.5617, 0.102, 0.7886], ["O", 0.5764, 0.581, 0.7933], ["O", 0.2175, 0.6436, 0.7319], ["Hf", 0.8517, 0.8446, 0.6509], ["O", 0.0456, 0.5074, 0.8616], ["Hf", 0.4056, 0.8139, 0.7118], ["Nd", 0.9788, 0.7725, 0.9308], ["O", 0.338, 0.5066, 0.9176], ["O", 0.4303, 0.6561, 0.6855], ["O", 0.7139, 0.5938, 0.7348]]}, "structure_after_r2scan": {"lattice_angstrom": [[9.228, 5.328, 0.0], [-9.228, 5.328, 0.0], [0.0, 0.0, 46.397]], "sites_fractional": [["Si", 0.9998, 0.5029, 0.5915], ["Si", 0.1652, 0.8314, 0.5899], ["Si", 0.0015, 0.004, 0.5905], ["Si", 0.1657, 0.3371, 0.5895], ["Si", 0.3323, 0.6666, 0.5908], ["Si", 0.332, 0.1647, 0.5891], ["Si", 0.4958, 0.4992, 0.5902], ["Si", 0.6708, 0.8338, 0.5922], ["Si", 0.5008, 0.0005, 0.5914], ["Si", 0.6678, 0.3351, 0.5912], ["Si", 0.8336, 0.6661, 0.591], ["Si", 0.837, 0.1686, 0.5917], ["C", 0.1667, 0.667, 0.577], ["C", 0.333, 0.9986, 0.5769], ["C", 0.1675, 0.1693, 0.577], ["C", 0.333, 0.5016, 0.5765], ["C", 0.5021, 0.834, 0.5787], ["C", 0.4995, 0.3335, 0.5772], ["C", 0.6651, 0.6648, 0.5778], ["C", 0.8339, 0.0012, 0.5773], ["C", 0.668, 0.1676, 0.5786], ["C", 0.833, 0.5002, 0.5774], ["C", 0.0002, 0.835, 0.5774], ["C", 0.9993, 0.3362, 0.5771], ["Si", 0.1665, 0.6664, 0.5364], ["Si", 0.3332, 0.9993, 0.5362], ["Si", 0.1665, 0.167, 0.5362], ["Si", 0.3333, 0.5004, 0.5361], ["Si", 0.5007, 0.8335, 0.5371], ["Si", 0.5001, 0.3336, 0.5364], ["Si", 0.6662, 0.6662, 0.5368], ["Si", 0.8332, 0.0001, 0.5367], ["Si", 0.6672, 0.1668, 0.537], ["Si", 0.8332, 0.4998, 0.5367], ["Si", 0.9998, 0.8336, 0.5365], ["Si", 0.9995, 0.334, 0.5365], ["C", 0.1667, 0.5, 0.5229], ["C", 0.3333, 0.8333, 0.5229], ["C", 0.1667, 1.0, 0.5229], ["C", 0.3333, 0.3333, 0.5229], ["C", 0.5, 0.6667, 0.5229], ["C", 0.5, 0.1667, 0.5229], ["C", 0.6667, 0.5, 0.5229], ["C", 0.8333, 0.8333, 0.5229], ["C", 0.6667, 1.0, 0.5229], ["C", 0.8333, 0.3333, 0.5229], ["C", 0.0, 0.6667, 0.5229], ["C", 0.0, 0.1667, 0.5229], ["Si", 0.1667, 0.5, 0.4821], ["Si", 0.3333, 0.8333, 0.4821], ["Si", 0.1667, 1.0, 0.4821], ["Si", 0.3333, 0.3333, 0.4821], ["Si", 0.5, 0.6667, 0.4821], ["Si", 0.5, 0.1667, 0.4821], ["Si", 0.6667, 0.5, 0.4821], ["Si", 0.8333, 0.8333, 0.4821], ["Si", 0.6667, 1.0, 0.4821], ["Si", 0.8333, 0.3333, 0.4821], ["Si", 0.0, 0.6667, 0.4821], ["Si", 0.0, 0.1667, 0.4821], ["C", 0.1667, 0.6667, 0.4685], ["C", 0.3333, 0.0, 0.4685], ["C", 0.1667, 0.1667, 0.4685], ["C", 0.3333, 0.5, 0.4685], ["C", 0.5, 0.8333, 0.4685], ["C", 0.5, 0.3333, 0.4685], ["C", 0.6667, 0.6667, 0.4685], ["C", 0.8333, 0.0, 0.4685], ["C", 0.6667, 0.1667, 0.4685], ["C", 0.8333, 0.5, 0.4685], ["C", 0.0, 0.8333, 0.4685], ["C", 0.0, 0.3333, 0.4685], ["Si", 0.1667, 0.6667, 0.4278], ["Si", 0.3333, 0.0, 0.4278], ["Si", 0.1667, 0.1667, 0.4278], ["Si", 0.3333, 0.5, 0.4278], ["Si", 0.5, 0.8333, 0.4278], ["Si", 0.5, 0.3333, 0.4278], ["Si", 0.6667, 0.6667, 0.4278], ["Si", 0.8333, 0.0, 0.4278], ["Si", 0.6667, 0.1667, 0.4278], ["Si", 0.8333, 0.5, 0.4278], ["Si", 0.0, 0.8333, 0.4278], ["Si", 0.0, 0.3333, 0.4278], ["C", 1.0, 0.5, 0.4144], ["C", 0.1667, 0.8333, 0.4144], ["C", 0.0, 0.0, 0.4144], ["C", 0.1667, 0.3333, 0.4144], ["C", 0.3333, 0.6667, 0.4144], ["C", 0.3333, 0.1667, 0.4144], ["C", 0.5, 0.5, 0.4144], ["C", 0.6667, 0.8333, 0.4144], ["C", 0.5, 1.0, 0.4144], ["C", 0.6667, 0.3333, 0.4144], ["C", 0.8333, 0.6667, 0.4144], ["C", 0.8333, 0.1667, 0.4144], ["Si", 1.0, 0.5, 0.3736], ["Si", 0.1667, 0.8333, 0.3736], ["Si", 0.0, 0.0, 0.3736], ["Si", 0.1667, 0.3333, 0.3736], ["Si", 0.3333, 0.6667, 0.3736], ["Si", 0.3333, 0.1667, 0.3736], ["Si", 0.5, 0.5, 0.3736], ["Si", 0.6667, 0.8333, 0.3736], ["Si", 0.5, 1.0, 0.3736], ["Si", 0.6667, 0.3333, 0.3736], ["Si", 0.8333, 0.6667, 0.3736], ["Si", 0.8333, 0.1667, 0.3736], ["C", 0.1667, 0.6667, 0.36], ["C", 0.3333, 0.0, 0.36], ["C", 0.1667, 0.1667, 0.36], ["C", 0.3333, 0.5, 0.36], ["C", 0.5, 0.8333, 0.36], ["C", 0.5, 0.3333, 0.36], ["C", 0.6667, 0.6667, 0.36], ["C", 0.8333, 0.0, 0.36], ["C", 0.6667, 0.1667, 0.36], ["C", 0.8333, 0.5, 0.36], ["C", 0.0, 0.8333, 0.36], ["C", 0.0, 0.3333, 0.36], ["H", 0.1667, 0.6667, 0.3369], ["H", 0.3333, 0.0, 0.3369], ["H", 0.1667, 0.1667, 0.3369], ["H", 0.3333, 0.5, 0.3369], ["H", 0.5, 0.8333, 0.3369], ["H", 0.5, 0.3333, 0.3369], ["H", 0.6667, 0.6667, 0.3369], ["H", 0.8333, 0.0, 0.3369], ["H", 0.6667, 0.1667, 0.3369], ["H", 0.8333, 0.5, 0.3369], ["H", 0.0, 0.8333, 0.3369], ["H", 0.0, 0.3333, 0.3369], ["Si", 0.9992, 0.4996, 0.0], ["Si", 0.1709, 0.8355, 0.9988], ["Si", 0.0002, 0.998, 0.0004], ["Si", 0.165, 0.331, 0.9993], ["Si", 0.334, 0.6668, 0.9997], ["Si", 0.3326, 0.1647, 0.9997], ["Si", 0.4998, 0.4982, 0.9995], ["Si", 0.6646, 0.8298, 0.0], ["Si", 0.4996, 0.9982, 0.0002], ["Si", 0.6631, 0.3322, 0.0008], ["Si", 0.8315, 0.6648, 0.9999], ["Si", 0.8313, 0.1672, 0.0006], ["C", 0.1668, 0.6664, 0.0126], ["C", 0.3339, 0.9994, 0.0136], ["C", 0.1659, 0.1663, 0.0133], ["C", 0.332, 0.4987, 0.0125], ["C", 0.4991, 0.8315, 0.0136], ["C", 0.4983, 0.3327, 0.0136], ["C", 0.6653, 0.6645, 0.0137], ["C", 0.8321, 0.9993, 0.0129], ["C", 0.6652, 0.1656, 0.0135], ["C", 0.8329, 0.4984, 0.0135], ["C", 0.0018, 0.8322, 0.0128], ["C", 1.0, 0.3332, 0.0133], ["Si", 0.1667, 0.6668, 0.0539], ["Si", 0.3331, 0.9997, 0.0541], ["Si", 0.1666, 0.1669, 0.054], ["Si", 0.333, 0.4997, 0.0538], ["Si", 0.4995, 0.8326, 0.0542], ["Si", 0.4997, 0.3334, 0.0542], ["Si", 0.6662, 0.6659, 0.0541], ["Si", 0.8329, 0.9998, 0.054], ["Si", 0.6662, 0.1663, 0.0543], ["Si", 0.8333, 0.4997, 0.0541], ["Si", 0.0008, 0.8332, 0.0539], ["Si", 0.0001, 0.3333, 0.0542], ["C", 0.1667, 0.5, 0.0677], ["C", 0.3333, 0.8333, 0.0677], ["C", 0.1667, 1.0, 0.0677], ["C", 0.3333, 0.3333, 0.0677], ["C", 0.5, 0.6667, 0.0677], ["C", 0.5, 0.1667, 0.0677], ["C", 0.6667, 0.5, 0.0677], ["C", 0.8333, 0.8333, 0.0677], ["C", 0.6667, 1.0, 0.0677], ["C", 0.8333, 0.3333, 0.0677], ["C", 0.0, 0.6667, 0.0677], ["C", 0.0, 0.1667, 0.0677], ["Si", 0.1667, 0.5, 0.1085], ["Si", 0.3333, 0.8333, 0.1085], ["Si", 0.1667, 1.0, 0.1085], ["Si", 0.3333, 0.3333, 0.1085], ["Si", 0.5, 0.6667, 0.1085], ["Si", 0.5, 0.1667, 0.1085], ["Si", 0.6667, 0.5, 0.1085], ["Si", 0.8333, 0.8333, 0.1085], ["Si", 0.6667, 1.0, 0.1085], ["Si", 0.8333, 0.3333, 0.1085], ["Si", 0.0, 0.6667, 0.1085], ["Si", 0.0, 0.1667, 0.1085], ["C", 0.1667, 0.6667, 0.1221], ["C", 0.3333, 0.0, 0.1221], ["C", 0.1667, 0.1667, 0.1221], ["C", 0.3333, 0.5, 0.1221], ["C", 0.5, 0.8333, 0.1221], ["C", 0.5, 0.3333, 0.1221], ["C", 0.6667, 0.6667, 0.1221], ["C", 0.8333, 0.0, 0.1221], ["C", 0.6667, 0.1667, 0.1221], ["C", 0.8333, 0.5, 0.1221], ["C", 0.0, 0.8333, 0.1221], ["C", 0.0, 0.3333, 0.1221], ["Si", 0.1667, 0.6667, 0.1628], ["Si", 0.3333, 0.0, 0.1628], ["Si", 0.1667, 0.1667, 0.1628], ["Si", 0.3333, 0.5, 0.1628], ["Si", 0.5, 0.8333, 0.1628], ["Si", 0.5, 0.3333, 0.1628], ["Si", 0.6667, 0.6667, 0.1628], ["Si", 0.8333, 0.0, 0.1628], ["Si", 0.6667, 0.1667, 0.1628], ["Si", 0.8333, 0.5, 0.1628], ["Si", 0.0, 0.8333, 0.1628], ["Si", 0.0, 0.3333, 0.1628], ["C", 1.0, 0.5, 0.1763], ["C", 0.1667, 0.8333, 0.1763], ["C", 0.0, 0.0, 0.1763], ["C", 0.1667, 0.3333, 0.1763], ["C", 0.3333, 0.6667, 0.1763], ["C", 0.3333, 0.1667, 0.1763], ["C", 0.5, 0.5, 0.1763], ["C", 0.6667, 0.8333, 0.1763], ["C", 0.5, 1.0, 0.1763], ["C", 0.6667, 0.3333, 0.1763], ["C", 0.8333, 0.6667, 0.1763], ["C", 0.8333, 0.1667, 0.1763], ["Si", 1.0, 0.5, 0.2171], ["Si", 0.1667, 0.8333, 0.2171], ["Si", 0.0, 0.0, 0.2171], ["Si", 0.1667, 0.3333, 0.2171], ["Si", 0.3333, 0.6667, 0.2171], ["Si", 0.3333, 0.1667, 0.2171], ["Si", 0.5, 0.5, 0.2171], ["Si", 0.6667, 0.8333, 0.2171], ["Si", 0.5, 1.0, 0.2171], ["Si", 0.6667, 0.3333, 0.2171], ["Si", 0.8333, 0.6667, 0.2171], ["Si", 0.8333, 0.1667, 0.2171], ["C", 0.1667, 0.6667, 0.2307], ["C", 0.3333, 0.0, 0.2307], ["C", 0.1667, 0.1667, 0.2307], ["C", 0.3333, 0.5, 0.2307], ["C", 0.5, 0.8333, 0.2307], ["C", 0.5, 0.3333, 0.2307], ["C", 0.6667, 0.6667, 0.2307], ["C", 0.8333, 0.0, 0.2307], ["C", 0.6667, 0.1667, 0.2307], ["C", 0.8333, 0.5, 0.2307], ["C", 0.0, 0.8333, 0.2307], ["C", 0.0, 0.3333, 0.2307], ["H", 0.1667, 0.6667, 0.2537], ["H", 0.3333, 0.0, 0.2537], ["H", 0.1667, 0.1667, 0.2537], ["H", 0.3333, 0.5, 0.2537], ["H", 0.5, 0.8333, 0.2537], ["H", 0.5, 0.3333, 0.2537], ["H", 0.6667, 0.6667, 0.2537], ["H", 0.8333, 0.0, 0.2537], ["H", 0.6667, 0.1667, 0.2537], ["H", 0.8333, 0.5, 0.2537], ["H", 0.0, 0.8333, 0.2537], ["H", 0.0, 0.3333, 0.2537], ["Hf", 0.1189, 0.4429, 0.8229], ["O", 0.7622, 0.8508, 0.8589], ["O", 0.3684, 0.9309, 0.7352], ["O", 0.1648, 0.3449, 0.6249], ["O", 0.4961, 0.3107, 0.8857], ["O", 0.235, 0.1226, 0.7408], ["Hf", 0.3317, 0.9785, 0.6509], ["Hf", 0.9502, 0.9977, 0.88], ["Hf", 0.9125, 0.721, 0.7124], ["O", 0.749, 0.7288, 0.6873], ["O", 0.9294, 0.2496, 0.6897], ["O", 0.4149, 0.078, 0.8407], ["O", 0.4887, 0.0013, 0.6269], ["O", 0.4238, 0.4376, 0.7374], ["O", 0.146, 0.5069, 0.6756], ["O", 0.0001, 0.0002, 0.965], ["Hf", 0.8305, 0.0524, 0.7138], ["O", 0.3324, 0.667, 0.9631], ["O", 0.6929, 0.8317, 0.627], ["O", 0.4941, 0.4973, 0.9638], ["O", 0.1699, 0.83, 0.6259], ["O", 0.0022, 0.5193, 0.6265], ["O", 0.3246, 0.6527, 0.6259], ["O", 0.8287, 0.6618, 0.9653], ["O", 0.992, 0.335, 0.9171], ["O", 0.6071, 0.006, 0.8577], ["O", 0.4009, 0.2782, 0.7857], ["O", 0.8981, 0.8292, 0.7992], ["Hf", 0.8099, 0.3409, 0.9393], ["O", 0.9182, 0.0157, 0.677], ["O", 0.7105, 0.1973, 0.9074], ["Hf", 0.4968, 0.3279, 0.6485], ["O", 0.5228, 0.2578, 0.7363], ["Nd", 0.4146, 0.3279, 0.8352], ["O", 0.372, 0.7998, 0.7869], ["Hf", 0.0405, 0.4267, 0.7188], ["Hf", 0.973, 0.1314, 0.9392], ["O", 0.2409, 0.298, 0.6734], ["Hf", 0.737, 0.7142, 0.8254], ["O", 0.111, 0.6283, 0.8099], ["Hf", 0.3645, 0.8665, 0.9348], ["O", 0.845, 0.2024, 0.7424], ["O", 0.5677, 0.5618, 0.8536], ["Hf", 0.0354, 0.9482, 0.7691], ["O", 0.8577, 0.1754, 0.6265], ["Hf", 0.5359, 0.1391, 0.8783], ["O", 0.5252, 0.7293, 0.7419], ["O", 0.4961, 0.9872, 0.9652], ["O", 0.8372, 0.1816, 0.9645], ["Hf", 0.231, 0.3021, 0.7664], ["O", 0.7293, 0.4091, 0.7874], ["O", 0.0371, 0.7698, 0.747], ["Hf", 0.4008, 0.0833, 0.762], ["Hf", 0.3422, 0.2627, 0.708], ["Hf", 0.3134, 0.5107, 0.6549], ["O", 0.3367, 0.1572, 0.625], ["Hf", 0.8149, 0.2892, 0.778], ["O", 0.8379, 0.9694, 0.9144], ["Hf", 0.0766, 0.6474, 0.6608], ["O", 0.9064, 0.9248, 0.7337], ["O", 0.7171, 0.3261, 0.8599], ["O", 0.1786, 0.6848, 0.9152], ["O", 0.3857, 0.0144, 0.9072], ["O", 0.1485, 0.3222, 0.7295], ["Hf", 0.4805, 0.9512, 0.8196], ["Hf", 0.1761, 0.5113, 0.934], ["Hf", 0.5519, 0.6666, 0.9357], ["O", 0.6255, 0.9465, 0.7048], ["O", 0.9281, 0.2934, 0.8109], ["Hf", 0.5712, 0.615, 0.7111], ["O", 0.9999, 0.4945, 0.9636], ["O", 0.1178, 0.1518, 0.9092], ["O", 0.3309, 0.1622, 0.9652], ["O", 0.0191, 0.8055, 0.674], ["O", 0.5218, 0.4362, 0.6855], ["Hf", 0.8843, 0.3014, 0.8762], ["O", 0.2322, 0.3578, 0.8381], ["O", 0.2887, 0.8116, 0.6768], ["O", 0.399, 0.1515, 0.678], ["O", 0.4992, 0.801, 0.9097], ["O", 0.8479, 0.5014, 0.9093], ["O", 0.6568, 0.3402, 0.6267], ["O", 0.0061, 0.0149, 0.6261], ["O", 0.9878, 0.4751, 0.7588], ["Nd", 0.3512, 0.2895, 0.9273], ["O", 0.1852, 0.8365, 0.9629], ["Hf", 0.1596, 0.7039, 0.7687], ["O", 0.6637, 0.33, 0.9654], ["Hf", 0.7011, 0.5065, 0.8792], ["O", 0.1552, 0.3281, 0.9628], ["O", 0.9365, 0.1641, 0.8632], ["Hf", 0.0084, 0.2006, 0.6546], ["O", 0.655, 0.8168, 0.9651], ["O", 0.5819, 0.8039, 0.8168], ["O", 0.269, 0.493, 0.7867], ["O", 0.6754, 0.6305, 0.9098], ["O", 0.2175, 0.9356, 0.7846], ["Hf", 0.4645, 0.6756, 0.7825], ["Hf", 0.5472, 0.7994, 0.8672], ["O", 0.4717, 0.4805, 0.6266], ["Nd", 0.1092, 0.723, 0.8565], ["O", 0.0355, 0.8646, 0.8839], ["Hf", 0.5964, 0.433, 0.7636], ["O", 0.3602, 0.7713, 0.8498], ["O", 0.9553, 0.5619, 0.6983], ["O", 0.8431, 0.6754, 0.626], ["O", 0.8435, 0.6316, 0.8486], ["O", 0.0736, 0.1384, 0.7848], ["O", 0.5775, 0.1016, 0.787], ["O", 0.584, 0.5769, 0.7934], ["O", 0.2273, 0.6355, 0.7326], ["Hf", 0.8531, 0.8354, 0.6507], ["O", 0.0538, 0.4852, 0.8613], ["Hf", 0.4121, 0.8046, 0.7116], ["Nd", 0.9856, 0.7483, 0.9304], ["O", 0.3451, 0.5072, 0.9179], ["O", 0.438, 0.6493, 0.6857], ["O", 0.7233, 0.5884, 0.7348]]}, "definitions": "The barrier for holes is the channel's valence edge less the insulator's, and that for electrons is the insulator's conduction edge less the channel's. By our own rule, the glass's valence edge passes over one filled level for every 20 anions, which in oxides usually puts it 0.2 to 0.7 eV under the highest, and with nitrogen can put it further. Its conduction edge passes over up to as many empty levels that are spread over fewer than ten atoms.", "run_times": ["r²SCAN and HSE06 on the channel's crystal in our DFT code (8 atoms): 8 s on 16 vCPUs (Intel Xeon).", "melt, quench and vibrations of the glass with PET-MAD, 6 runs (106 atoms): 1,720 to 1,969 s each on 4 vCPUs (AMD EPYC).", "r²SCAN relaxation of the glass in our DFT code, 6 runs (106 atoms): 198 to 349 s each on 16 vCPUs (AMD EPYC, Intel Xeon).", "levels of the glass in our DFT code, once with HSE06 and twice with dielectric-dependent PBE0, 6 runs (106 atoms): 651 to 879 s each on 16 vCPUs (AMD EPYC, Intel Xeon).", "melt and quench of the insulator on the channel with PET-MAD, 10 runs (286 atoms): 740 to 1,681 s each on 16 vCPUs (AMD EPYC, Intel Xeon).", "r²SCAN relaxation of the stack in our DFT code, 10 runs (382 atoms): 349 to 724 s each on 16 vCPUs (AMD EPYC, Intel Xeon)."]}